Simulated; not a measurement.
{"material": "amorphous Ge₄₆Sb₂₂Se₁₇Te₁₅", "family": "selector and phase-change alloys", "design": {"base": "Ge", "second": "Sb", "second_percent": 22, "third": "Te", "third_percent": 15, "fourth": "Se", "fourth_percent": 17}, "nominal_atomic_percent": {"Ge": 46.0, "Sb": 22.0, "Se": 17.0, "Te": 15.0}, "method": "One cell of this glass, which learned potentials quenched from the melt and DFT then relaxed. One cell's values scatter about the glass's. The melts were cooled under a load, which was chosen to bring six trial glasses near their measured densities. So fast a quench leaves more disorder than a real glass has, and the composition may really crystallise or unmix. VASP then calculated the cells in r²SCAN+rVV10 at one k-point, without spin. A cell counts as relaxed if no force is over 0.15 eV/Å. A learned potential proposes how the ions follow a strain or a field, and directions in which it slides are pinned. That can leave one cell's modulus a fifth too high. The moduli are Voigt's averages, an upper bound. Neighbours are counted within 0.4 Å of the sum of their covalent radii but not across four-membered rings, and their means are over the atoms. The mean bond length averages each kind of bond's median. The formation energy is from the elements' crystals and molecules, whose runs had their own cutoff and k-meshes, with no correction. The electrons' responses are plain r²SCAN's. The spectrum is of independent electrons on a finer mesh, with the empty bands raised by HSE06's shift. Tauc's line is fitted where α is 100,000 to 400,000 per cm. The index is at 1550 nm, from that spectrum alone. The index leaves out the defects' absorption, below the Tauc gap or under 0.25 eV in r²SCAN. A nearly gapless cell's index can be a fifth from the others'.", "check_against_measurements": {"summary": "Against measurements on chalcogenide films and glasses, this method's mean error, and its root-mean-square error in a change, were: density 3% low and 4% (32 cases, and 1 with no value); Young's modulus 14% low and 20% (32 cases); index 7% high and 11% (18 cases); dielectric constant κ 4% high and 24% (8 cases, and 2 with no value); Tauc gap 22% low and 29% (27 cases). Over amorphous materials of all sorts, they were 1% high and 2% for 50 bond lengths, and 1% high and 13% for 53 coordination numbers. Between like materials the Tauc gap did no better than predicting no change. There were too few cases to judge dielectric constant κ. No formation energy or thermal conductivity was compared.", "properties": {"density": {"bar": "met", "least_change_taken_as_resolved": "10%"}, "Young's modulus": {"bar": "missed, with an error in a change of 20%, against a bar of 13% and 44% for predicting no change", "least_change_taken_as_resolved": "22%"}, "refractive index": {"bar": "missed, with an error in a change of 11%, against a bar of 3.5% and 22% for predicting no change", "least_change_taken_as_resolved": "13%"}, "mean bond length": {"bar": "missed, with an error in a change of 2.7% among films, against a bar of 2% and 22% for predicting no change", "least_change_taken_as_resolved": "4%"}, "mean coordination number": {"bar": "missed, with an error in a change of 13% (15% among films), against a bar of 10% and 69% for predicting no change", "least_change_taken_as_resolved": "17%"}}, "failed": {"Tauc gap, between like materials": "an error in a change of 29%, against a bar of 9% and 24% for predicting no change"}}, "atoms_in_the_cell": {"Ge": 46, "Sb": 22, "Se": 17, "Te": 15}, "density_g_per_cm3": 5.306, "youngs_modulus_gpa": 35.994, "mean_coordination": 3.22, "mean_bond_length_angstrom": 2.61, "formation_energy_ev_per_atom": 0.04, "bulk_modulus_gpa": 24.843, "shear_modulus_gpa": 14.3, "failures": [], "structure_from_the_learned_potential": {"cubic_cell_side_angstrom": 14.229, "positions_angstrom": {"Ge": [[0.991, 13.979, 8.67], [4.579, 5.891, 1.652], [5.729, 7.23, 12.653], [8.917, 0.855, 13.15], [5.918, 11.672, 6.32], [13.498, 3.101, 7.73], [6.282, 4.673, 2.889], [12.819, 2.476, 13.729], [4.744, 1.367, 7.563], [1.417, 10.5, 10.236], [12.193, 9.773, 0.581], [1.579, 2.879, 3.344], [1.506, 3.671, 8.728], [4.132, 8.401, 11.164], [13.713, 13.348, 1.507], [11.127, 2.36, 10.248], [11.63, 12.56, 12.856], [2.364, 10.524, 7.929], [5.214, 2.733, 3.821], [7.188, 5.662, 4.935], [2.761, 1.5, 9.126], [1.307, 5.108, 4.501], [12.664, 8.367, 12.614], [7.475, 8.182, 9.633], [14.058, 6.273, 2.877], [14.098, 12.041, 4.798], [4.935, 13.821, 5.76], [12.546, 4.904, 0.064], [10.046, 1.108, 2.805], [13.737, 9.608, 5.452], [3.936, 3.04, 5.956], [10.06, 3.735, 3.052], [7.792, 0.09, 2.538], [11.476, 8.559, 8.734], [2.136, 3.18, 12.776], [11.698, 5.531, 2.296], [12.009, 11.909, 10.27], [13.179, 0.073, 5.254], [0.277, 8.374, 10.917], [11.03, 13.615, 4.344], [13.205, 0.694, 7.618], [3.182, 0.001, 4.066], [4.818, 10.644, 8.265], [2.98, 9.049, 3.287], [3.951, 4.015, 0.06], [6.63, 0.89, 4.524]], "Sb": [[9.446, 8.845, 6.416], [13.331, 1.945, 3.251], [5.85, 10.308, 4.043], [0.553, 4.624, 11.079], [5.716, 8.182, 0.917], [2.735, 5.273, 6.881], [7.104, 2.39, 8.404], [7.862, 8.14, 4.118], [7.975, 11.618, 2.53], [9.466, 11.611, 5.066], [6.595, 0.93, 0.306], [11.211, 0.5, 0.401], [7.177, 11.491, 11.805], [11.71, 7.607, 5.135], [3.351, 10.836, 12.022], [3.624, 1.698, 1.968], [8.145, 12.865, 7.218], [4.991, 8.021, 8.673], [10.58, 7.972, 2.522], [8.6, 1.413, 6.162], [6.325, 5.068, 7.48], [4.917, 12.44, 10.229]], "Se": [[9.356, 4.64, 5.184], [13.267, 2.08, 11.344], [7.905, 7.793, 11.938], [10.188, 11.004, 13.961], [3.366, 9.193, 0.839], [2.17, 7.061, 11.662], [12.215, 11.923, 2.931], [0.794, 1.76, 0.049], [11.515, 4.075, 8.69], [1.696, 8.908, 6.308], [8.831, 13.488, 11.353], [0.301, 12.651, 10.619], [11.149, 9.39, 11.055], [13.819, 11.652, 13.912], [1.919, 1.657, 5.477], [1.796, 12.601, 6.88], [3.472, 6.518, 3.698]], "Te": [[0.244, 8.9, 2.804], [11.03, 0.06, 8.906], [5.598, 4.641, 12.353], [12.945, 3.953, 5.319], [0.735, 5.803, 0.456], [1.837, 12.201, 3.012], [3.559, 1.285, 11.577], [8.494, 10.529, 9.179], [8.798, 6.374, 8.256], [12.414, 10.935, 7.733], [5.77, 12.515, 0.017], [11.379, 6.108, 12.351], [13.757, 7.126, 8.812], [9.224, 3.114, 11.824], [8.233, 4.194, 1.225]]}}, "structure_relaxed_by_dft": {"cubic_cell_side_angstrom": 14.265, "positions_angstrom": {"Ge": [[1.017, 13.949, 8.65], [4.606, 6.072, 1.767], [5.764, 7.198, 12.717], [8.843, 0.829, 13.185], [6.036, 11.783, 6.361], [13.545, 3.05, 7.746], [6.238, 4.853, 3.109], [12.805, 2.441, 13.871], [4.731, 1.342, 7.693], [1.503, 10.475, 10.168], [12.192, 9.692, 0.58], [1.619, 3.04, 3.377], [1.486, 3.599, 8.804], [4.204, 8.344, 11.167], [13.672, 13.39, 1.416], [11.197, 2.311, 10.338], [11.716, 12.569, 12.804], [2.509, 10.537, 7.872], [5.246, 2.835, 3.956], [7.068, 5.799, 5.249], [2.752, 1.453, 9.235], [1.39, 5.334, 4.527], [12.816, 8.326, 12.614], [7.65, 8.112, 9.716], [13.979, 6.601, 3.058], [0.027, 12.072, 4.834], [4.902, 13.868, 5.886], [12.5, 4.867, 0.27], [10.035, 1.105, 2.748], [13.89, 9.591, 5.394], [3.952, 3.057, 6.08], [9.89, 3.71, 3.114], [7.711, 0.169, 2.573], [11.538, 8.331, 8.637], [2.071, 3.173, 12.902], [11.573, 5.553, 2.52], [11.992, 11.67, 10.219], [13.203, 0.027, 5.242], [0.388, 8.347, 10.892], [11.108, 13.615, 4.215], [13.248, 0.638, 7.616], [3.361, 0.073, 3.988], [4.982, 10.632, 8.248], [3.023, 9.321, 3.186], [3.736, 4.223, 0.242], [6.618, 0.924, 4.637]], "Sb": [[9.576, 9.129, 6.107], [13.379, 2.06, 3.41], [5.839, 10.559, 3.98], [0.482, 4.553, 11.125], [5.71, 8.324, 0.86], [2.72, 5.236, 7.014], [7.094, 2.23, 8.635], [7.664, 8.247, 4.146], [7.835, 11.809, 2.212], [9.335, 11.782, 4.837], [6.516, 1.052, 0.336], [11.15, 0.424, 0.363], [7.335, 11.439, 11.807], [11.595, 7.619, 4.673], [3.435, 10.815, 11.966], [3.716, 1.992, 1.941], [8.318, 12.925, 7.194], [5.167, 8.002, 8.706], [10.393, 7.935, 2.07], [8.621, 1.42, 6.291], [6.386, 4.958, 7.9], [5.082, 12.392, 10.231]], "Se": [[9.084, 4.389, 5.301], [13.326, 2.071, 11.459], [8.001, 7.529, 12.014], [10.255, 10.938, 13.846], [3.288, 9.195, 0.732], [2.242, 6.994, 11.693], [12.294, 11.897, 2.891], [0.76, 1.707, 0.149], [11.533, 3.975, 8.708], [1.87, 8.934, 6.243], [8.652, 13.655, 11.284], [0.308, 12.588, 10.536], [11.229, 9.17, 10.978], [13.871, 11.788, 13.829], [1.998, 1.662, 5.417], [1.909, 12.629, 6.846], [3.472, 6.797, 3.786]], "Te": [[0.328, 9.178, 2.667], [11.106, 0.008, 8.995], [5.486, 4.603, 12.571], [12.974, 4.069, 5.412], [0.623, 5.884, 0.615], [1.824, 12.418, 2.911], [3.505, 1.254, 11.72], [8.601, 10.474, 9.24], [8.911, 6.36, 8.245], [12.41, 10.811, 7.653], [5.717, 12.617, 0.007], [11.618, 6.002, 12.374], [13.895, 7.056, 8.779], [9.27, 3.1, 11.873], [8.006, 4.188, 1.316]]}}, "run_times": ["melt and quench on a learned NEP in LAMMPS, and an anneal on PET-MAD-S 1.6, 6 runs (100 atoms): 1,025 to 1,166 s each on 4 vCPUs (AMD EPYC).", "r²SCAN+rVV10 relaxation in VASP, 6 runs (100 atoms): 340 to 1,235 s each on 16 vCPUs (AMD EPYC, Intel Xeon).", "r²SCAN response to a field in VASP, with no result: 88 s on 16 vCPUs (AMD EPYC).", "r²SCAN+rVV10 elastic constants in VASP, 6 runs (100 atoms): 679 to 1,127 s each on 16 vCPUs (AMD EPYC, Intel Xeon).", "HSE06 levels in VASP, 4 runs (100 atoms): 201 to 261 s each on 16 vCPUs (AMD EPYC, Intel Xeon).", "r²SCAN optical spectrum in VASP, 4 runs (100 atoms): 444 to 620 s each on 16 vCPUs (AMD EPYC, Intel Xeon).", "r²SCAN response to a field in VASP, 3 runs (100 atoms): 1,986 to 3,433 s each on 16 vCPUs (AMD EPYC, Intel Xeon).", "r²SCAN+rVV10 force constants in VASP, 3 runs (100 atoms): 511 to 931 s each on 16 vCPUs (AMD EPYC, Intel Xeon)."]}